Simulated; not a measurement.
{"formula": "Cu2MnGeSe4", "space_group": "Pmn2_1", "property": "spontaneous polarisation and its reversal", "method": {"name": "r²SCAN, with a search for a non-polar structure from which the Berry phase could be followed, at 0 K", "program": "The DFT code, with our own scripts for that search", "known_error": "The error of these figures isn't known, since our tests against measurement counted no such run."}, "notes": ["The search went on to far references, which take a large shear, or a shift of over 1.2 Å for some atom or 0.56 Å as a root mean square.", "Of six far references that were found, DFT was given only the two that a learned potential, PET-OMat, chose after relaxing each itself. No value here is the potential's.", "The remaining notes are on the crystal's structure and ground state.", "r²SCAN can choose the wrong magnetic order, or give one to a crystal that really has none."], "caution": "The crystal's structure or ground state is in some doubt; see the notes after the results.", "values": {"spontaneous_polarisation_μC_per_cm2": null, "switching_barrier_upper_bound_meV_per_atom": null, "polar_well_depth_upper_bound_meV_per_atom": null, "ideal_switching_field_upper_bound_MV_per_cm": null}, "structure": {"cell": {"a": 7.981, "b": 6.835, "c": 6.551}, "sites": [["Cu", "4b", 0.2489, 0.173, 0], ["Mn", "2a", 0, 0.3419, 0.4932], ["Ge", "2a", 0, 0.671, 0.9933], ["Se", "2a", 0, 0.3377, 0.881], ["Se", "2a", 0, 0.6884, 0.3602], ["Se", "4b", 0.241, 0.8423, 0.8661]], "relaxed_in": "r²SCAN", "starting_structure": "a calculated one from the Open Quantum Materials Database"}, "ground_state": {"method": "r²SCAN", "program": "dft", "energy_above_hull_meV_per_atom": 12, "magnetic_order": "antiferromagnetic"}, "notes_on_the_results": {"notes": ["No polarisation or barrier is given. The reference is a non-polar structure halfway to the reversed crystal, but it came out with no gap, or one under 0.15 eV, which in a magnet may be a failing of the calculation. Each atom is taken straight to a nearby place of its kind in the reversed copy, so routes on which a group turns far, and most on which layers slide, aren't tried.", "Relaxed with its symmetry held, the reference has space group P2/c, and came out 165 meV per atom above the crystal.", "With its own axes and origin, it has a = 6.063 Å, b = 7.076 Å, c = 10.041 Å and beta = 125.38°, with Cu at 4g (0.1305, 0.1738, 0.0068), Mn at 2e (0, 0.3419, 0.25), Ge at 2f (0.5, 0.6645, 0.25), Se at 2e (0, 0.6893, 0.25), Se at 2f (0.5, 0.3284, 0.25) and Se at 4g (0.2818, 0.147, 0.5085).", "The calculations for this reference didn't settle, so no depth is given for the polar well.", "A far one, in space group P2/c, lies 154 meV per atom above the crystal. It gives no polarisation, since it came out with no gap, or one under 0.15 eV, which in a magnet may be a failing of the calculation.", "A far one, in space group Immm, lies 169 meV per atom above the crystal. It gives no polarisation, since it came out with no gap, or one under 0.15 eV, which in a magnet may be a failing of the calculation.", "The remaining notes are on the crystal's structure and ground state.", "Without a U, the gap in r²SCAN of a compound with moments on an open d shell can be several times too narrow."]}, "run_times": {"this_property": ["r²SCAN relaxation, 7 runs (32 atoms, spin-polarised): from 40 s (24 k-points, 6 steps) to 2.4 min (54 k-points, 7 steps) on 16 vCPUs (AMD EPYC), summing to 11 min.", "r²SCAN single point, 4 runs (32 atoms, spin-polarised): from 30 s (54 k-points) to 80 s (128 k-points) on 16 vCPUs (AMD EPYC), summing to 4.1 min.", "r²SCAN single point with band energies, 3 runs (32 atoms, 120 k-points, spin-polarised): from 69 s (bands at 9 k-points) to 2.6 min (bands at 113 k-points) on 16 vCPUs (AMD EPYC), summing to 5.1 min.", "The learned potential PET-OMat, screening of polarisation-switching paths (32 atoms, 6 paths): 44 s on 4 vCPUs (AMD EPYC).", "Together these used 5.3 vCPU-hours."]}}